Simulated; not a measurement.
{"formula": "Ti3AuCN", "space_group": "P-3m1", "property": "relaxed structure and formation energy", "method": {"name": "r²SCAN", "program": "our DFT code", "known_error": "On alloys and other crystals with few anions or none in our tests, it missed measured formation enthalpies by 0.05 eV per atom and volumes by 1.5% on average. Its competing phases and elements may have used any of our builds. Put on one zero, their energies agreed within 0.13 meV per atom in nine of ten, but about one magnetic run in fifty ended in another state."}, "notes": ["A learned potential took the relaxation's first steps, and DFT finished it. No distortion of lower symmetry was looked for, except any that an order of spins or orbitals brings, so the crystal may be unstable against one.", "The values with spin–orbit coupling rest on a further run, with no atom moved. All the others leave it out. In our tests on six compounds, our DFT code and VASP differed by 0.01 eV per atom on average in the coupling's effect on the formation energy.", "The hull is built from a list of measured and predicted phases of these elements, in the same method. Most of those were relaxed by a learned potential and then loosely by DFT, which in a few left the potential's cell as it was.", "In our tests the cohesive energies of 22 transition metals missed by 0.4 eV per atom on average, and a compound carries its elements' errors in proportion.", "A label such as Ti1 counts that element's sites, in the structure's order.", "The formation energy is relative to ω-Ti (lower in r²SCAN than its usual form), fcc Au, graphite and N₂ molecules.", "Our list of phases has no other structure of this formula, so none was compared."], "caution": "Some of these results are doubtful; see the notes after them.", "structure": {"cell": {"a": 3.058, "c": 18.308}, "sites": [["Ti", "1a", 0, 0, 0], ["Ti", "1b", 0, 0, 0.5], ["Ti", "2d", "1/3", "2/3", 0.1252], ["Ti", "2d", "1/3", "2/3", 0.3696], ["Au", "2c", 0, 0, 0.2464], ["C", "2d", "1/3", "2/3", 0.5709], ["N", "2d", "1/3", "2/3", 0.9322]], "relaxed_in": "r²SCAN", "before_relaxation": {"source": "a calculated one from the Open Quantum Materials Database", "space_group": "P-3m1", "cell": {"a": 3.065, "c": 18.392}, "sites": [["Ti", "1a", 0, 0, 0], ["Ti", "1b", 0, 0, 0.5], ["Ti", "2d", "1/3", "2/3", 0.1247], ["Ti", "2d", "1/3", "2/3", 0.3703], ["Au", "2c", 0, 0, 0.2466], ["C", "2d", "1/3", "2/3", 0.5704], ["N", "2d", "1/3", "2/3", 0.9322]]}}, "values": {"formation_energy_eV_per_atom": -1.156, "energy_above_hull_meV_per_atom": 46, "cohesive_energy_eV_per_atom": 6.14, "band_gap_eV": 0.0, "states_at_fermi_level_per_eV_per_atom": 0.28, "unenhanced_sommerfeld_coefficient_mJ_per_K2_per_mol_of_atoms": 0.67, "density_g_per_cm3": 8.21, "volume_Å3_per_atom": 12.35, "magnetic_order": "none", "formation_energy_with_spin_orbit_eV_per_atom": -1.166, "band_gap_with_spin_orbit_eV": 0.0, "states_at_fermi_level_with_spin_orbit_per_eV_per_atom": 0.28, "dimensions_of_bonding": 3, "is_polar": false, "nearest_neighbours_Å": {"Ti–N": 2.05, "Ti–C": 2.07, "Ti–Au": 2.83}, "neighbours": {"Ti1": "6 N at 2.16 Å and 12 Ti (6 at 2.89 and 6 at 3.06 Å) [TiN₆ octahedron]", "Ti2": "6 C at 2.19 Å and 12 Ti (6 at 2.97 and 6 at 3.06 Å) [TiC₆ octahedron]", "Ti3": "3 N at 2.05 Å, 3 Au at 2.83 Å and 9 Ti (3 at 2.89 and 6 at 3.06 Å)", "Ti4": "3 C at 2.07 Å, 3 Au at 2.86 Å and 9 Ti (3 at 2.97 and 6 at 3.06 Å)", "Au": "6 Ti (3 at 2.83 and 3 at 2.86 Å) and 6 Au at 3.06 Å [anticuboctahedron]", "C": "6 Ti (3 at 2.07 and 3 at 2.19 Å) [CTi₆ octahedron, angles 88 to 95°]", "N": "6 Ti (3 at 2.05 and 3 at 2.16 Å) [NTi₆ octahedron, angles 87 to 96°]"}, "lowest_mixture_of_other_formulas": [{"formula": "Ti6C3N2", "space_group": "C2/m", "share_of_atoms": 0.611, "formation_energy_eV_per_atom": -1.376, "structure_is_by_analogy": true}, {"formula": "Ti2AuN", "space_group": "Cmcm", "share_of_atoms": 0.222, "formation_energy_eV_per_atom": -1.259, "structure_is_from": "Alexandria"}, {"formula": "TiAu2", "space_group": "Cmcm", "share_of_atoms": 0.167, "formation_energy_eV_per_atom": -0.489, "structure_is_from": "our own calculations"}], "energy_above_that_mixture_meV_per_atom": 46}, "notes_on_the_results": {"notes": ["The states at the Fermi level are averaged over about 0.1 eV. Its bands overlap so little that this average may be what gives it most of them, so they and the Sommerfeld coefficient are only rough.", "Through its 0 to 6 C and 0 to 6 N, each Ti shares edges with 3 to 12 Ti, and corners with 6 to 9 Ti (Ti–N/C–Ti 95 to 176°). That count leaves out Au.", "No lower state came from starting with parallel or opposed spins.", "It has no gap, as the valence and conduction bands overlap, by at least 0.16 eV.", "With spin–orbit coupling it has no gap, as the valence and conduction bands overlap by at least 0.13 eV. Without it there is none, as they overlap by at least 0.16 eV. The two overlaps come from different k-points, so a change in them needn't all be the coupling's."]}, "run_times": {"relaxation_and_ground_state": ["The learned potential PET-MAD, first guess at the structure, which DFT may not use (12 atoms): 16 s on 4 vCPUs (AMD EPYC).", "Our DFT code, r²SCAN single point, 9 runs (12 atoms): from 9 s (288 k-points, light settings) to 28 s (288 k-points, spin-polarised, light settings) on 4 vCPUs (AMD EPYC), summing to 2.8 min.", "Our DFT code, r²SCAN single point, 2 runs (24 atoms, 144 k-points, spin-polarised, light settings): 15 to 20 s each on 16 vCPUs (AMD EPYC).", "Our DFT code, r²SCAN relaxation (12 atoms, 288 k-points, 6 steps): 7 s on 16 vCPUs (AMD EPYC).", "Our DFT code, r²SCAN single point with band energies, 3 runs (12 atoms, 441 k-points): from 9 s (bands at 78 k-points) to 27 s (bands at 633 k-points) on 16 vCPUs (AMD EPYC), summing to 46 s.", "Our DFT code, r²SCAN single point with band energies (12 atoms, 441 k-points, bands at 42 k-points): 18 s on 4 vCPUs (AMD EPYC).", "Our DFT code, r²SCAN single point with density of states (12 atoms, 200 k-points, 1,600-point k-mesh for the density of states): 11 s on 16 vCPUs (AMD EPYC).", "Our DFT code, r²SCAN+SOC single point with density of states (12 atoms, 200 k-points, 1,600-point k-mesh for the density of states): 19 s on 16 vCPUs (Intel Xeon).", "Our DFT code, r²SCAN+SOC single point with band energies (12 atoms, 200 k-points, bands at 10 k-points): 11 s on 16 vCPUs (AMD EPYC).", "Together these used 48 vCPU-minutes."]}}